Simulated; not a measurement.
{"fragment": "Al(CH3)3", "formula": "AlC3H9", "face": "Mo(321)", "about": "Part of a network of reactions for the thermal atomic layer deposition of Mo on itself. The slab was cut from the crystal at rev-vdW-DF2's lattice (a = 3.149 Å), and is 8.2 Å thick, with its lowest 45% of atoms held. It has narrow (110) terraces, between close-packed steps. In rev-vdW-DF2's tests of this slab with Cl, CO and an adatom, a finer k-mesh than the energies' moved an energy of adsorption by up to 0.02 eV (0.9%), a wider cell (where the site was the same) by 0.010 eV (0.5%), and more held layers by 0.007 eV (0.4%), where the percentages are of those energies' mean size.", "method": "Plane-wave PAW DFT. rev-vdW-DF2 made the structures and vibrations, from starts that learned potentials proposed, and r²SCAN+rVV10, optB88-vdW and RPBE are single points on those structures. optB88-vdW is close kin to rev-vdW-DF2, so their agreement shows little, and RPBE has no dispersion, so it binds large fragments too weakly. A star marks what is adsorbed. Each fragment is alone in its cell on a clean face, where a film that grows is crowded and rough. Energies are electronic, with no zero-point energy unless they say so. The slab is Mo66, with its lowest 30 atoms held, in a cell of 1.11 nm² by 25 Å, with a dipole correction. Its k-mesh is 2×2 shifted for structures and 3×3 for energies, which are extrapolated from a Gaussian smearing of 0.2 eV. Each energy had a search for lower electronic states. rev-vdW-DF2's also tested for a magnet, and the other methods have spin only where it found one. Free molecules and solids were relaxed in rev-vdW-DF2 too, in cells and meshes of their own, and each method has one cutoff for them and the slab. Atoms count as bonded within 1.22 times the sum of their covalent radii plus 0.1 Å, and hollows of different stacking aren't told apart. Wavenumbers are with the slab held still, so by the reduced mass the stretch of a bond to one of its atoms is too low, by up to about half where that atom is much the lighter.", "search": "The learned potential PET-MAD relaxed 112 starts, which were made by bringing the free molecule down onto the face, and as that could put its centre on the slab, 48 more that were docked. It then tried 64 changes to the lowest. Another learned potential relaxed 144 more starts. DFT relaxed 5 of the proposed structures.", "known_errors": ["Against 9 binding energies of H, O and small molecules on Ru, Rh and Ir, derived from measurements, the mean absolute error was 0.33 eV (29% of the mean size) in rev-vdW-DF2, 0.49 (43%) in r²SCAN+rVV10, 0.33 (29%) in optB88-vdW and 0.29 (25%) in RPBE. In rev-vdW-DF2, all of them were too strong. RPBE's error is mostly that of NH₃ and two alkanes, which it binds too weakly or not at all. In rev-vdW-DF2, 7 differences between them of over 0.2 eV (0.61 on average) were 25% off, and 100% had the right sign. So rev-vdW-DF2 missed our pass mark (0.2 eV and 25%, with differences under 50% off and 85% right in sign). Trends between faces are barely tested. No measured case had a halogen, a precursor or a large ligand, or was on Mo or a compound.", "In all 26 whole reactions that were checked against tabulated enthalpies (of metal halides, carbonyls and RuO₄), all four methods put the way from the gaseous precursor to the film too far uphill, by a mean 1.6 to 1.9 eV a molecule (47% to 57% of the mean size). Their spread doesn't show this error, and how it's shared among the steps is unknown.", "A random 75 early fragments were searched again, about three times as hard and from another seed. In rev-vdW-DF2 that found a state over 0.1 eV lower (3% of a mean formation energy) in 6 of them, by at most 0.8 eV. The larger ones among them had had about 50 to 65 starts on PET-MAD, where later ones have 112."], "first_starts_that_became_something_else_on_PET-MAD": {"Al(CH3)2* + CH3*": 1}, "adsorption_energy_eV": {"reaction": "Al(CH3)3(g) → Al(CH3)3*", "rev-vdW-DF2": -2.46, "r²SCAN+rVV10": -2.84, "optB88-vdW": -2.37, "RPBE": -1.29, "range": "1.55 eV, 69% of their mean size (0.47 eV without RPBE)", "signs": "agree"}, "formation_energy_eV": {"reaction": "Al(solid) + 3 CH4(g) → Al(CH3)3* + 1.5 H2(g)", "rev-vdW-DF2": -0.46, "r²SCAN+rVV10": -0.66, "optB88-vdW": -0.55, "RPBE": 0.82, "range": "1.48 eV, 238% of their mean size (0.20 eV without RPBE)", "signs": "differ, but only by RPBE's"}, "desorption": {"about": "Whole, by detailed balance with an ideal gas, assuming that every collision sticks with no barrier, on 15 sites a nm². It may react sooner. The adsorbate's atoms vibrate harmonically on a rigid slab, with imaginary modes and those under 50 cm⁻¹ raised to that, which understates the entropy of what is loosely bound.", "°C": [200, 300, 400], "rev-vdW-DF2_zero_point_change_on_adsorbing_eV": -0.01, "free_energy_of_adsorption_at_10_Pa_eV": {"rev-vdW-DF2": [-1.1, -0.82, -0.54], "r²SCAN+rVV10": [-1.47, -1.19, -0.91], "optB88-vdW": [-1.0, -0.72, -0.44], "RPBE": [0.08, 0.36, 0.64]}, "log10_rate_constant_per_s": {"rev-vdW-DF2": [-7.7, -3.2, -0.1], "r²SCAN+rVV10": [-11.7, -6.5, -2.9], "optB88-vdW": [-6.7, -2.4, 0.6], "RPBE": [4.8, 7.1, 8.7], "range": [16.5, 13.6, 11.6], "range_without_RPBE": [5.0, 4.1, 3.5]}}, "in_rev-vdW-DF2": {"bonded": "Al to 4 Mo; C to 1 Mo (×2)", "bonds_to_the_slab_Å": {"Al1–Mo(s)": [2.75, 2.75, 2.78, 3.32], "C2–Mo(s)": [2.26], "C10–Mo(s)": [2.31]}, "own_bonds_Å": {"Al1–C2": 2.27, "Al1–C6": 1.99, "Al1–C10": 2.21}, "bader_charge_e": -0.22, "bader_charges_e": {"Al1": 1.77, "C2": -0.63, "C6": -0.7, "C10": -0.65}, "work_function_eV": {"clean": 4.45, "with_it": 4.14}, "d_band_centre_of_the_bonded_atoms_when_clean_eV": -0.18, "largest_move_of_a_slab_atom_Å": 0.12, "wavenumbers_cm-1": "67 94 104 116 135 141 154 171 197 229 259 297 383 390 519 554 572 598 614 648 656 1165 1169 1193 1315 1334 1376 1386 1388 1397 2678 2763 2895 2939 2944 2964 2982 2984 3000", "poses_and_their_eV_above_it_on_the_structures_mesh": [["Al to 4 Mo; C to 1 Mo (×2)", 0.0], ["Al to 5 Mo; C to 1 Mo (×2); H to 1 Mo", 0.0], ["Al to 5 Mo; C to 2 Mo", 0.04]], "structure_Å": "Al1 0.00 0.00 1.29; C2 0.18 -2.05 2.26; H3 -0.46 -2.97 2.33; H4 1.23 -2.34 2.41; H5 -0.13 -1.47 3.14; C6 1.14 1.00 2.58; H7 0.95 0.65 3.61; H8 0.93 2.08 2.54; H9 2.21 0.86 2.37; C10 -1.99 0.36 2.18; H11 -1.68 -0.10 3.14; H12 -2.01 1.45 2.30; H13 -3.07 0.04 2.11; Mo(s) -0.44 0.22 -1.44; Mo(s) 2.51 0.78 -0.74; Mo(s) -0.40 -2.44 0.11; Mo(s) -2.41 -0.55 0.10"}, "doubts": ["Some of these results are doubtful; see the notes after them."], "notes_on_the_results": {"doubts": ["In DFT 1 of its 5 starts didn't stay whole, and the lowest of those became Al(CH3)2* + CH3*, so this minimum may be a high and short-lived one, whose energy is no guide to how strongly the face binds it."]}, "run_times": ["a search for a fragment's poses with the learned potential PET-MAD (79 atoms): 690 s on 16 vCPUs (AMD EPYC).", "relaxations with a learned potential, and not DFT (79 atoms): 31 s on one shared H100.", "rev-vdW-DF2 relaxation of a slab, 6 runs (66 to 79 atoms): 29 to 527 s each on 16 vCPUs (AMD EPYC, Intel Xeon).", "rev-vdW-DF2 single point on a slab, with a search for lower electronic states, 4 runs (66 to 79 atoms): 16 to 1,304 s each on 16 vCPUs (AMD EPYC, Intel Xeon).", "r²SCAN+rVV10 single point on a slab, with a search for lower electronic states, 2 runs (66 to 79 atoms): 117 to 143 s each on 16 vCPUs (AMD EPYC).", "optB88-vdW single point on a slab, with a search for lower electronic states, 2 runs (66 to 79 atoms): 36 to 54 s each on 16 vCPUs (AMD EPYC).", "RPBE single point on a slab, with a search for lower electronic states, 2 runs (66 to 79 atoms): 34 to 99 s each on 16 vCPUs (AMD EPYC, Intel Xeon).", "rev-vdW-DF2 force constants of an adsorbate by finite differences in the DFT code, 3 runs (79 atoms): 413 to 1,229 s each on 16 vCPUs (AMD EPYC, Intel Xeon)."]}